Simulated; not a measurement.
{"formula": "TaV3Ru6", "space_group": "P2_1/m", "property": "plasma frequency and Fermi velocity", "method": {"name": "r²SCAN", "program": "The DFT code and BoltzTraP2 26.3.1", "known_error": "In our tests on 28 metals, its plasma frequencies missed the measured ones by 13% in the median and were mostly too high, most of all in the magnets Fe and FeSn, at 1.7 and 2.6 times the measured."}, "notes": ["BoltzTraP2 interpolated the bands from 548 irreducible k-points. The sums over the Fermi surface are at 300 K, without spin–orbit coupling. The plasma frequency is Drude's, unscreened. All electrons are taken to have one mean free path λ, which isn't calculated. Correlations that make electrons heavier are left out."], "values": {"plasma_frequency_eV": 2.62, "rms_fermi_velocity_1e5_m_per_s": 2.63, "resistivity_times_mean_free_path_1e-16_ohm_m2": 22.7, "lowest_plasma_frequency_eV": 2.11, "highest_plasma_frequency_eV": 3.12, "resistivity_times_mean_free_path_along_best_axis_1e-16_ohm_m2": 17.1, "resistivity_times_mean_free_path_along_worst_axis_1e-16_ohm_m2": 33.0}, "structure": {"cell": {"a": 7.781, "b": 4.077, "c": 8.863, "beta": 97.71}, "sites": [["Ta", "2e", 0.0532, 0.25, 0.3861], ["V", "2e", 0.2442, 0.25, 0.0461], ["V", "2e", 0.4417, 0.25, 0.6049], ["V", "2e", 0.6518, 0.25, 0.1772], ["Ru", "2e", 0.1882, 0.25, 0.7381], ["Ru", "2e", 0.3844, 0.25, 0.3185], ["Ru", "2e", 0.5429, 0.25, 0.8964], ["Ru", "2e", 0.7327, 0.25, 0.4819], ["Ru", "2e", 0.854, 0.25, 0.7784], ["Ru", "2e", 0.9257, 0.25, 0.0784]], "relaxed_in": "r²SCAN", "starting_structure": "a calculated one from the Alexandria database"}, "ground_state": {"method": "r²SCAN", "program": "dft", "energy_above_hull_meV_per_atom": 43, "magnetic_order": "none"}, "notes_on_the_results": {"notes": ["The plasma frequency is 3.12 eV along b, 2.51 normal to the ab plane and 2.11 along a, with a root mean square of 2.62. On their own k-mesh, these sums have 0.53 states per eV and atom at the Fermi level.", "The resistivity times λ is 17.1 × 10⁻¹⁶ Ω m² along b, 23.0 at 3° from the normal to the ab plane and 33.0 at 3° from a, with a harmonic mean of 22.7."]}, "run_times": {"this_property": ["r²SCAN single point with band energies, 5 runs (20 atoms, 150 k-points): from 28 s (bands at 84 k-points) to 76 s (bands at 320 k-points) on 16 vCPUs, summing to 4.3 min.", "BoltzTraP2, band interpolation and Boltzmann transport, 3 runs (20 atoms, 14 bands): from 3 s (84 irreducible k-points) to 6 s (548 irreducible k-points) on 4 vCPUs, summing to 12 s.", "Together these used 70 vCPU-minutes."]}}